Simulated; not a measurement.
{"formula": "Sc8Ru2Sn", "space_group": "Imm2", "property": "Mössbauer parameters", "of": {"nucleus": "119Sn"}, "method": {"name": "r²SCAN", "program": "dft", "known_error": "In our tests its isomer shifts missed 27 measured ones by 0.12 mm/s on average, and its splittings were typically a quarter off, and too large for tin(II)."}, "notes": ["The parameters are for atoms at rest. Velocities are for the γ ray of 23.87 keV. The splitting has the sign of eQVzz, for the excited level's tabulated quadrupole moment Q of −132 mb (Stone, IAEA, INDC(NDS)-0833, 2021).", "The isomer shift is against CaSnO₃ or SnO₂, from the density at the nucleus by a straight line that is fitted to the measured shifts of 27 sites. How well it ranks similar crystals hasn't been tested.", "Spin–orbit coupling is left out, which can move the gradients at and beside Sn. In our tests it moved some heavy elements' by next to nothing, and Bi's in Bi₂Se₃ by over half."], "values": {"sites": {"Sn": {"isomer_shift_mm_per_s": 1.75, "quadrupole_splitting_mm_per_s": 0.31, "Vzz_1e21_V_per_m2": -3.55, "asymmetry": 0.57, "Vzz_axis": "along a"}}}, "structure": {"cell": {"a": 4.899, "b": 14.77, "c": 6.496}, "sites": [["Sc", "2a", 0, 0, 0], ["Sc", "2b", 0, 0.5, 0.2385], ["Sc", "4d", 0, 0.1736, 0.6549], ["Sc", "4d", 0, 0.2102, 0.114], ["Sc", "4d", 0, 0.3864, 0.7922], ["Ru", "4d", 0, 0.3302, 0.4165], ["Sn", "2a", 0, 0, 0.4427]], "relaxed_in": "r²SCAN", "starting_structure": "a calculated one from the Alexandria database"}, "ground_state": {"method": "r²SCAN", "program": "dft", "energy_above_hull_meV_per_atom": 64, "magnetic_order": "none"}, "notes_on_the_results": {"notes": ["By Löwdin's projections, Sn's valence shell holds 1.43 s and 3.60 p electrons, of which the p orbital along the axis of Vzz holds 1.23 electrons, and the two across it 1.18 each on average. These counts move charge from anions to cations, so they compare only between sites with like neighbours, and to about 0.03 electron. In our tests an imbalance of under 0.2 electron followed the gradient poorly. In a few test crystals an s electron was worth about +3.6 mm/s of shift, and a p electron −0.4."]}, "run_times": {"this_property": ["r²SCAN single point with electric field gradients, 2 runs (11 atoms): 13 s (432 k-points) and 31 s (960 k-points) on 16 vCPUs (AMD EPYC).", "r²SCAN single point (11 atoms, 432 k-points): 21 s on 16 vCPUs (AMD EPYC).", "Together these used 17 vCPU-minutes."]}}